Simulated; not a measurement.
{"formula": "LuAuIn", "space_group": "P-62m", "property": "plasma frequency and Fermi velocity", "method": {"name": "r²SCAN", "program": "The DFT code and BoltzTraP2 26.3.1", "known_error": "In our tests on 28 metals, its plasma frequencies missed the measured ones by 13% in the median and were mostly too high, most of all in the magnets Fe and FeSn, at 1.7 and 2.6 times the measured."}, "notes": ["BoltzTraP2 interpolated the bands from 247 irreducible k-points. The sums over the Fermi surface are at 300 K, without spin–orbit coupling. The plasma frequency is Drude's, unscreened. All electrons are taken to have one mean free path λ, which isn't calculated. Correlations that make electrons heavier are left out."], "values": {"plasma_frequency_eV": 3.65, "rms_fermi_velocity_1e5_m_per_s": 6.2, "resistivity_times_mean_free_path_1e-16_ohm_m2": 23.9, "lowest_plasma_frequency_eV": 1.97, "highest_plasma_frequency_eV": 5.67, "resistivity_times_mean_free_path_along_best_axis_1e-16_ohm_m2": 10.6, "resistivity_times_mean_free_path_along_worst_axis_1e-16_ohm_m2": 65.3}, "structure": {"cell": {"a": 7.67, "c": 3.847}, "sites": [["Lu", "3f", 0.4015, 0, 0], ["Au", "1a", 0, 0, 0], ["Au", "2d", "1/3", "2/3", 0.5], ["In", "3g", 0.735, 0, 0.5]], "relaxed_in": "r²SCAN", "starting_structure": "a calculated one from the Materials Project"}, "ground_state": {"method": "r²SCAN", "program": "dft", "energy_above_hull_meV_per_atom": 0, "magnetic_order": "none"}, "notes_on_the_results": {"notes": ["The plasma frequency is 1.97 eV in the ab plane and 5.67 along c, with a root mean square of 3.65. On their own k-mesh, these sums have 0.29 states per eV and atom at the Fermi level.", "The resistivity times λ is 65.3 × 10⁻¹⁶ Ω m² in the ab plane and 10.6 along c, with a harmonic mean of 23.9."]}, "run_times": {"this_property": ["r²SCAN single point with band energies, 2 runs (9 atoms, 250 k-points): 27 s (bands at 49 k-points) and 47 s (bands at 108 k-points) on 4 vCPUs (AMD EPYC).", "r²SCAN single point with band energies, 3 runs (9 atoms, 250 k-points): from 22 s (bands at 247 k-points) to 27 s (bands at 320 k-points) on 16 vCPUs (AMD EPYC), summing to 75 s.", "BoltzTraP2, band interpolation and Boltzmann transport, 3 runs (9 atoms, 5 bands): from 6 s (108 irreducible k-points) to 7 s (49 irreducible k-points) on 4 vCPUs, summing to 19 s.", "Together these used 26 vCPU-minutes."]}}